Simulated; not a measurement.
{"formula": "In3Ga8Sn", "space_group": "P3m1", "property": "electric field gradients and quadrupole couplings", "method": {"name": "r²SCAN", "program": "dft", "known_error": "In our tests on 74 crystals, 83 quadrupole couplings of various elements lay typically 10% from the measured ones, and within 25% four times in five, though small ones can be far off."}, "notes": ["The gradients are for atoms at rest. Vzz is the tensor's principal value of largest size. A coupling is the size of eQVzz/h, for the isotope's tabulated quadrupole moment Q (Stone, IAEA, INDC(NDS)-0833, 2021). A site's number counts its element's sites in the structure's order.", "Spin–orbit coupling is left out, which can move the gradients at and beside In and Sn. In our tests it moved some heavy elements' by next to nothing, and Bi's in Bi₂Se₃ by over half.", "The remaining notes are on the crystal's structure and ground state.", "r²SCAN puts grey tin, the reference for Sn, about 0.1 eV per atom too far below white tin, the metal (against the real difference in Mehl et al., arXiv:2010.07168). So a metal's formation energy can be about 0.1 eV too high for each Sn atom, as our fit to measured intermetallics also finds, with a wide scatter. That changes its energy above the hull only where elemental Sn is a competing phase."], "caution": "Some of these results are doubtful; see the notes after them.", "values": {"sites": {"In1": {"Vzz_1e21_V_per_m2": -1.67, "asymmetry": 0.0, "isotope": "115In", "quadrupole_coupling_size_MHz": 31.2, "highest_NQR_line_MHz": 5.19}, "In2": {"Vzz_1e21_V_per_m2": -2.23, "asymmetry": 0.0, "isotope": "115In", "quadrupole_coupling_size_MHz": 41.7, "highest_NQR_line_MHz": 6.95}, "In3": {"Vzz_1e21_V_per_m2": -3.28, "asymmetry": 0.0, "isotope": "115In", "quadrupole_coupling_size_MHz": 61.3, "highest_NQR_line_MHz": 10.2}, "Ga1": {"Vzz_1e21_V_per_m2": -3.2, "asymmetry": 0.0, "Vzz_axis": "along c", "isotope": "69Ga", "quadrupole_coupling_size_MHz": 13.2, "highest_NQR_line_MHz": 6.61}, "Ga2": {"Vzz_1e21_V_per_m2": -3.41, "asymmetry": 0.0, "Vzz_axis": "along c", "isotope": "69Ga", "quadrupole_coupling_size_MHz": 14.1, "highest_NQR_line_MHz": 7.06}, "Ga3": {"Vzz_1e21_V_per_m2": -1.67, "asymmetry": 0.18, "Vzz_axis": "at 32° to its shortest bond (to Ga)", "isotope": "69Ga", "quadrupole_coupling_size_MHz": 6.92, "highest_NQR_line_MHz": 3.48}, "Ga4": {"Vzz_1e21_V_per_m2": -1.58, "asymmetry": 0.57, "Vzz_axis": "at right angles to c", "isotope": "69Ga", "quadrupole_coupling_size_MHz": 6.52, "highest_NQR_line_MHz": 3.43}, "Sn": {"Vzz_1e21_V_per_m2": -3.76, "asymmetry": 0.0}}}, "structure": {"cell": {"a": 5.727, "c": 8.887}, "sites": [["In", "1a", 0, 0, 0], ["In", "1a", 0, 0, 0.3646], ["In", "1b", "1/3", "2/3", 0.484], ["Ga", "1c", "2/3", "1/3", 0.4297], ["Ga", "1c", "2/3", "1/3", 0.9273], ["Ga", "3d", 0.4944, 0.5056, 0.1748], ["Ga", "3d", 0.8392, 0.1608, 0.6791], ["Sn", "1b", "1/3", "2/3", 0.8448]], "relaxed_in": "r²SCAN", "starting_structure": "a calculated one from the Alexandria database"}, "ground_state": {"method": "r²SCAN", "program": "dft", "energy_above_hull_meV_per_atom": 141, "magnetic_order": "none"}, "notes_on_the_results": {"notes": ["At Ga3, a coarser mesh of k-points changes the gradient by 20%.", "At Ga4, a coarser mesh of k-points changes the gradient by 14%.", "By Löwdin's projections, Ga1's p orbital along the axis of Vzz holds 0.65 electrons, and the two across it 0.62 each on average; Ga2's p orbital along the axis of Vzz holds 0.66 electrons, and the two across it 0.62 each on average; Ga3's p orbital along the axis of Vzz holds 0.61 electrons, and the two across it 0.61 each on average. These counts move charge from anions to cations, so they compare only between sites with like neighbours, and to about 0.03 electron. In our tests an imbalance of under 0.2 electron followed the gradient poorly.", "At In1, In2, In3 and Sn, a coarser mesh of k-points may change the gradient by up to a quarter, or by 0.04 × 10²¹ V/m² where it is small."]}, "run_times": {"this_property": ["r²SCAN single point with electric field gradients (12 atoms, 847 k-points): 19 s on 16 vCPUs (AMD EPYC).", "r²SCAN single point with electric field gradients (12 atoms, 450 k-points): 45 s on 4 vCPUs (AMD EPYC).", "r²SCAN single point (12 atoms, 450 k-points): 35 s on 4 vCPUs (AMD EPYC).", "Together these used 10 vCPU-minutes."]}}